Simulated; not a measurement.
{"material": "amorphous SiO₂/largely crystalline HfO₂ with an oxide layer of 50% Al and 50% Ca, at 3.6×10¹⁴ cations/cm²", "family": "thinner and thicker dipole layers between amorphous silica and largely crystalline hafnia", "design": {"dopant": "Al", "codopant": "Ca", "share": 50, "cations": 4}, "added_cations_1e14_per_cm2": {"Al": 1.81, "Ca": 1.81}, "method": "Learned potentials made this structure. NEP89 quenched the two films, and PET-MAD relaxed them, and then, with every mass set to 25 u, melted the middle of the stack at 5000 K, held it at 3200 K for 4.5 ps, cooled it to 1400 K in 9 ps and then to 100 K, and relaxed it. r²SCAN at 500 eV (PAW, Γ point, dipole correction) then relaxed it for up to 12 steps, towards 0.12 eV/Å. Atoms tagged 0 stayed where the potentials put them, and those tagged 2 moved as one body. The undoped stacks' and crystalline oxides' values were calculated beforehand in the DFT code, with the same PAW files. A threshold shift is the vacuum step of a blank, which is the same stack with a layer of HfO₂, less this stack's. The blank's layer has as many cations as this one. What HSE06 adds to the blank is taken from a blank with eight. No cell was tested for whether bonds still join the silica to the hafnia.", "check_against_measurements": "At this dose the method failed its check. With La, Al and Y, mean shifts from the blank were 0.165 V off, where predicting no shift gives 0.166, though the three came out in the measured order. From the stack with no layer, which wasn't the check's zero, they were 0.05 V off. The measured values were interpolated or scaled from other doses, and the other elements and quantities are unchecked at this one. Measured with Al alone, in other stacks: +40 mV for each 10¹⁴/cm² (Suarez-Segovia et al., IEEE Electron Device Letters), and +0.12 V for 0.56 nm of its oxide (Zheng et al., IEEE Transactions on Electron Devices, 2022). No measured shift was compared for Ca.", "limits": "There is no silicon channel, gate metal or fixed charge, and the layer was put at the interface by hand. The potentials have no explicit long-range electrostatics. PET-MAD's energies favour large dipoles more than r²SCAN's do, so it probably exaggerates differences between layers. The slab's free faces can set its gap. The melt's height is fixed by an assumed volume for each oxide, which the added thickness mostly repeats.", "note": "This is one small glass. Its step scatters from glass to glass by 0.6 to 1.2 V, depending on the layer, so only the mean of many is a prediction. A state's shares are as the DFT code divides it among the atoms, and another division would give other shares.", "zero_of_the_shifts": "The blank only adds HfO₂ to HfO₂, which should shift nothing, yet its vacuum step lies 0.21 ± 0.05 V from that of the stack with no layer, for an unknown cause. So the zero of these shifts is unsure by about that much, and those from the blank were mostly more negative than the measured ones.", "threshold_shift_of_all_cells_V": {"mean": -0.305, "standard_error": 0.076, "cells": 128, "mean_from_the_stack_with_no_layer": -0.091}, "r2SCAN": {"vacuum_step_hafnia_less_silica_eV": 0.083, "slab_gap_eV": 3.5, "highest_filled_state_shares": {"O": 0.95, "Si": 0.0, "Hf": 0.05, "Al": 0.0, "Ca": 0.0}, "lowest_empty_state_shares": {"O": 0.65, "Si": 0.33, "Hf": 0.0, "Al": 0.0, "Ca": 0.01}, "threshold_shift_V": -1.654, "largest_force_left_eV_per_angstrom": 0.909, "dopants": {"Al": {"effective_coordination_number": 3.98, "oxygen_bond_angstrom": 1.773, "share_of_its_oxygens_on_Si": 0.75, "share_of_its_oxygens_on_Hf": 0.25}, "Ca": {"effective_coordination_number": 4.74, "oxygen_bond_angstrom": 2.396, "share_of_its_oxygens_on_Si": 0.55, "share_of_its_oxygens_on_Hf": 0.55}}, "Si_O_Si_bridges": 41, "oxygens_on_one_Si": 13, "O_O_bonds": 0}, "structure_from_the_learned_potentials": {"cell_angstrom": [10.5, 10.5, 27.0], "elements": "O O O O O Si Si O O O O O O O Si O O Si O O O Si Si Si Si O O Si O O O Si O Si O O O O O O O Si O O O Si O Si O O Si Si O O Si O Si O O Si Si O O O Si O Si O O Si O Si Hf Hf Hf Hf Hf O O O O Hf O O Hf O Hf Hf Hf O O O O Hf O Hf O O O O O O O O O O O O O O O Hf Hf O Hf O Hf O O O Hf O Hf O O O O Hf O Hf O Hf Hf Hf O O O O O O O O O Hf Al Ca O O Ca Al O O O", "tags": "111011110011111000011110100010110000011011011000010000010010110001100001212121212122212122111222111222212211211212212212111122111111212212212211111111111", "positions_angstrom": [[0.717, 7.831, 13.602], [2.232, 8.506, 10.558], [2.377, 4.866, 9.734], [6.349, 4.383, 5.493], [6.908, 9.144, 8.668], [1.53, 6.391, 13.55], [3.184, 5.38, 11.075], [4.41, 6.434, 10.735], [3.03, 7.819, 5.846], [0.044, 4.913, 8.224], [10.475, 0.376, 9.674], [8.508, 4.977, 13.399], [7.329, 0.192, 10.745], [6.754, 5.944, 11.899], [1.765, 1.723, 12.499], [4.617, 9.996, 6.014], [5.6, 1.878, 5.5], [1.66, 4.864, 8.28], [2.139, 3.711, 7.248], [2.082, 6.07, 12.034], [6.597, 8.263, 11.038], [7.696, 6.38, 13.183], [2.443, 8.616, 9.052], [7.954, 4.515, 5.758], [6.015, 6.766, 10.724], [3.749, 8.804, 8.194], [10.024, 2.492, 7.179], [2.183, 3.877, 5.627], [6.833, 2.739, 9.601], [4.959, 3.397, 7.573], [3.368, 1.574, 12.253], [9.638, 4.518, 14.45], [3.728, 3.622, 5.197], [8.817, 10.15, 5.894], [9.662, 0.844, 5.162], [1.021, 2.878, 5.032], [1.15, 9.013, 8.192], [5.889, 2.362, 12.156], [6.477, 6.541, 9.159], [2.187, 6.271, 7.685], [9.356, 2.929, 14.635], [4.411, 2.55, 11.475], [5.723, 0.973, 7.972], [9.195, 8.771, 9.814], [1.088, 2.236, 11.093], [6.803, 7.678, 8.044], [1.872, 5.429, 5.218], [10.202, 9.527, 8.676], [5.679, 7.827, 6.875], [0.961, 0.35, 12.926], [5.149, 3.364, 5.945], [10.038, 2.383, 5.551], [9.385, 9.998, 7.395], [8.171, 4.303, 7.373], [5.798, 0.552, 6.39], [4.337, 2.228, 9.885], [9.48, 3.697, 8.121], [8.848, 3.365, 5.011], [9.0, 1.834, 11.642], [4.233, 8.568, 6.68], [7.521, 9.273, 10.153], [9.548, 3.002, 9.549], [7.244, 10.468, 6.01], [8.555, 5.945, 5.241], [9.135, 7.288, 5.96], [3.886, 4.082, 11.768], [5.517, 2.385, 8.758], [8.223, 7.359, 7.319], [0.26, 7.228, 6.138], [1.817, 6.752, 6.174], [8.934, 8.699, 5.159], [10.134, 1.824, 10.497], [0.997, 1.273, 21.552], [5.322, 4.714, 17.894], [3.592, 3.023, 20.468], [10.418, 8.21, 17.872], [8.84, 6.523, 20.444], [3.817, 3.016, 18.364], [2.475, 4.772, 20.172], [3.984, 10.107, 18.366], [7.72, 4.774, 20.16], [2.59, 3.003, 16.709], [4.963, 3.027, 21.941], [7.405, 10.017, 21.978], [6.257, 1.272, 21.564], [6.414, 2.907, 18.087], [3.593, 6.525, 20.465], [7.965, 2.998, 16.699], [8.838, 10.023, 20.443], [2.149, 3.021, 21.989], [9.3, 4.944, 16.053], [1.198, 6.692, 17.742], [3.981, 8.042, 16.443], [6.257, 4.773, 21.561], [10.207, 3.023, 21.919], [1.001, 4.77, 21.554], [9.363, 10.043, 14.644], [4.181, 1.86, 16.072], [2.74, 6.457, 14.552], [5.002, 1.279, 19.982], [5.002, 8.273, 19.981], [7.406, 6.523, 21.975], [2.148, 6.523, 21.981], [1.117, 9.758, 17.8], [7.721, 8.272, 20.157], [10.249, 1.276, 19.963], [6.755, 4.548, 16.224], [9.102, 6.453, 18.265], [10.25, 8.277, 19.964], [4.068, 4.614, 16.276], [1.434, 2.606, 13.792], [6.259, 8.27, 21.559], [7.69, 6.537, 16.442], [7.405, 3.024, 21.977], [1.001, 8.274, 21.552], [3.857, 6.28, 18.379], [3.59, 10.026, 20.464], [4.961, 10.026, 21.936], [6.879, 1.428, 15.935], [2.146, 10.024, 21.985], [0.051, 1.283, 14.663], [6.43, 10.263, 17.917], [5.108, 1.28, 17.798], [9.067, 9.916, 18.222], [10.208, 6.524, 21.919], [4.961, 6.525, 21.941], [1.131, 2.924, 18.181], [5.257, 8.456, 17.818], [9.462, 7.812, 16.036], [2.896, 6.375, 16.549], [1.504, 4.659, 16.4], [0.078, 4.809, 17.848], [8.838, 3.024, 20.444], [0.296, 1.033, 17.938], [2.474, 1.275, 20.169], [10.25, 4.771, 19.966], [6.934, 6.604, 14.564], [2.476, 8.277, 20.171], [5.0, 4.778, 19.982], [9.362, 1.302, 16.557], [10.205, 10.029, 21.918], [7.721, 1.272, 20.166], [6.928, 8.449, 16.407], [7.897, 10.212, 16.516], [7.299, 1.892, 11.099], [5.38, 3.124, 14.69], [1.376, 1.391, 16.143], [6.318, 6.512, 17.907], [0.383, 9.055, 11.735], [9.658, 8.324, 14.357], [8.704, 7.657, 13.005], [9.09, 3.313, 18.29], [0.472, 5.22, 13.935]]}, "structure_after_r2SCAN": {"cell_angstrom": [10.5, 10.5, 27.0], "elements": "O O O O O Si Si O O O O O O O Si O O Si O O O Si Si Si Si O O Si O O O Si O Si O O O O O O O Si O O O Si O Si O O Si Si O O Si O Si O O Si Si O O O Si O Si O O Si O Si Hf Hf Hf Hf Hf O O O O Hf O O Hf O Hf Hf Hf O O O O Hf O Hf O O O O O O O O O O O O O O O Hf Hf O Hf O Hf O O O Hf O Hf O O O O Hf O Hf O Hf Hf Hf O O O O O O O O O Hf Al Ca O O Ca Al O O O", "tags": "111011110011111000011110100010110000011011011000010000010010110001100001212121212122212122111222111222212211211212212212111122111111212212212211111111111", "positions_angstrom": [[0.683, 6.82, 13.839], [2.189, 7.976, 10.388], [2.476, 4.751, 9.638], [6.349, 4.383, 5.493], [6.902, 9.072, 8.791], [1.37, 5.394, 13.384], [3.209, 5.231, 11.017], [4.425, 6.314, 10.772], [3.03, 7.819, 5.846], [0.044, 4.913, 8.224], [10.519, 0.419, 9.536], [8.257, 3.867, 13.028], [7.214, -0.04, 10.926], [6.768, 5.308, 11.471], [1.827, 1.313, 12.509], [4.617, 9.996, 6.014], [5.6, 1.878, 5.5], [1.66, 4.864, 8.28], [2.139, 3.711, 7.248], [1.922, 5.758, 11.87], [6.82, 7.891, 11.085], [7.621, 5.364, 12.865], [2.414, 8.4, 8.937], [7.954, 4.515, 5.758], [6.061, 6.501, 10.625], [3.749, 8.804, 8.194], [10.024, 2.492, 7.179], [2.183, 3.877, 5.627], [6.843, 2.621, 9.611], [4.959, 3.397, 7.573], [3.441, 1.402, 12.249], [9.438, 3.55, 14.1], [3.728, 3.622, 5.197], [8.817, 10.15, 5.894], [9.662, 0.844, 5.162], [1.021, 2.878, 5.032], [1.15, 9.013, 8.192], [5.857, 2.152, 12.09], [6.373, 6.453, 9.018], [2.187, 6.271, 7.685], [9.274, 1.958, 14.451], [4.402, 2.424, 11.408], [5.723, 0.973, 7.972], [9.25, 8.738, 9.838], [1.08, 2.094, 11.278], [6.803, 7.678, 8.044], [1.872, 5.429, 5.218], [10.202, 9.527, 8.676], [5.679, 7.827, 6.875], [1.119, -0.169, 12.565], [5.149, 3.364, 5.945], [10.038, 2.383, 5.551], [9.385, 9.998, 7.395], [8.171, 4.303, 7.373], [5.798, 0.552, 6.39], [4.297, 2.156, 9.821], [9.48, 3.697, 8.121], [8.848, 3.365, 5.011], [9.004, 1.625, 11.532], [4.233, 8.568, 6.68], [7.582, 9.098, 10.268], [9.664, 3.008, 9.563], [7.244, 10.468, 6.01], [8.555, 5.945, 5.241], [9.135, 7.288, 5.96], [3.881, 3.93, 11.707], [5.513, 2.366, 8.753], [8.223, 7.359, 7.319], [0.26, 7.228, 6.138], [1.817, 6.752, 6.174], [8.934, 8.699, 5.159], [10.191, 1.744, 10.474], [0.658, 0.04, 21.232], [5.014, 3.449, 17.571], [3.252, 1.79, 20.148], [10.087, 7.074, 17.608], [8.5, 5.29, 20.124], [3.449, 1.765, 18.017], [2.136, 3.538, 19.852], [3.61, 8.858, 18.043], [7.381, 3.541, 19.84], [2.216, 1.77, 16.245], [4.623, 1.794, 21.621], [7.065, 8.784, 21.658], [5.917, 0.038, 21.244], [6.065, 1.625, 17.69], [3.253, 5.292, 20.145], [7.597, 1.668, 16.321], [8.498, 8.79, 20.123], [1.809, 1.787, 21.669], [9.146, 4.19, 15.605], [0.829, 5.55, 17.348], [3.533, 6.862, 16.122], [5.917, 3.54, 21.241], [9.867, 1.789, 21.599], [0.662, 3.537, 21.234], [9.545, 9.035, 13.772], [3.842, 0.598, 15.746], [2.627, 5.027, 14.25], [4.662, 0.046, 19.662], [4.663, 7.04, 19.661], [7.066, 5.29, 21.655], [1.808, 5.29, 21.661], [0.771, 8.596, 17.62], [7.382, 7.039, 19.837], [9.909, 0.043, 19.643], [6.565, 3.326, 15.858], [8.754, 5.284, 17.916], [9.91, 7.044, 19.644], [3.791, 3.359, 15.968], [1.592, 1.751, 14.061], [5.919, 7.037, 21.239], [7.361, 5.382, 16.124], [7.065, 1.791, 21.657], [0.661, 7.041, 21.232], [3.541, 5.064, 18.05], [3.25, 8.793, 20.144], [4.621, 8.793, 21.616], [6.59, 0.122, 15.513], [1.807, 8.79, 21.665], [-0.118, 0.244, 14.343], [6.073, 9.072, 17.647], [4.675, 0.029, 17.496], [8.701, 8.765, 17.984], [9.868, 5.291, 21.599], [4.622, 5.291, 21.621], [0.778, 1.732, 17.766], [4.828, 7.182, 17.495], [8.913, 7.168, 15.819], [2.571, 5.13, 16.258], [1.174, 3.497, 16.083], [-0.265, 3.637, 17.491], [8.499, 1.791, 20.124], [-0.091, -0.148, 17.608], [2.134, 0.042, 19.849], [9.91, 3.538, 19.646], [6.775, 5.579, 14.198], [2.137, 7.044, 19.851], [4.66, 3.544, 19.662], [9.045, -0.029, 16.099], [9.866, 8.796, 21.598], [7.381, 0.039, 19.846], [6.402, 7.225, 16.122], [7.486, 8.893, 16.311], [7.298, 1.699, 11.088], [5.019, 1.906, 14.403], [1.086, 0.042, 15.887], [5.967, 5.238, 17.563], [0.594, 8.241, 11.92], [9.505, 7.296, 14.134], [8.78, 6.494, 12.772], [8.765, 2.083, 17.868], [0.254, 4.195, 13.395]]}, "run_times": ["melt and quench of 2 cells with the learned potential PET-MAD, 64 runs (153 atoms): 3,004 to 7,152 s each on 4 vCPUs (AMD EPYC).", "r²SCAN relaxation, 128 runs (153 atoms): 80 to 699 s each on 16 vCPUs (AMD EPYC, Intel Xeon).", "HSE06 single point, 4 runs (153 atoms): 375 to 753 s each on 16 vCPUs (AMD EPYC, Intel Xeon)."]}